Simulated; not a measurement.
{"formula": "AgCr2Te4", "space_group": "Fd-3m", "property": "orbital make-up of the electronic states", "method": {"name": "r²SCAN+rVV10, with Löwdin's projections of the states", "program": "our DFT code", "known_error": "In our tests on 61 crystals, our DFT code and VASP agreed within 0.05 eV on a centre and 1 point on a share nine times in ten, but another choice of orbitals often changes a share by 10 to 60% of itself, and typically moves a centre by 0.1 eV, or by 0.3 for an early metal's d and 0.7 for a metal's p."}, "notes": ["Our DFT code projects the states on free atoms' orbitals, made orthogonal by Löwdin's method, and our own script averages over energy, so counts and shares are approximate.", "A shell's centre is the mean energy of the middle 80% of its filled states, over all its element's atoms, and its marks are the means around their 10% and 90% points. Its count includes its share of the bonds, so a formally empty shell has one too.", "Energies are from the Fermi level, and states are counted down to −12 eV, or −17 for Cr 3d, Te 5s and Te 5p. A shell may have gaps between its marks, so its centre is a mean and needn't be a level. Weight in a distant band can pull a mark far out, and the centre too.", "Densities of states are of both spins, and are converged to about 5%, except beside narrow peaks and in dips. Those at the Fermi level are averaged over about 0.1 eV, so beside a steep edge they take in its tail.", "The rest of the states lies in shells that aren't named, such as most elements' outer s, or in no orbital, as between the atoms. Most metals' empty p shells aren't projected on, so their neighbours' counts and shares take in part of that weight.", "These states are calculated without spin–orbit coupling, which would split Te 5p.", "The remaining notes are on the crystal's structure and ground state.", "r²SCAN+rVV10 can give a metal moments that are too large, or that the real one lacks, and can choose the wrong order."], "values": {"filled_shells": {"Ag 4d": {"electrons_per_atom": 9.8, "centre_eV": -4.36, "lower_mark_eV": -5.1, "upper_mark_eV": -2.6}, "Cr 3d": {"electrons_per_atom": 4.9, "centre_eV": -1.97, "lower_mark_eV": -4.0, "upper_mark_eV": -1.0}, "Te 5s": {"electrons_per_atom": 1.8, "centre_eV": -11.1, "lower_mark_eV": -12.0, "upper_mark_eV": -8.5}, "Te 5p": {"electrons_per_atom": 4.5, "centre_eV": -2.66, "lower_mark_eV": -4.9, "upper_mark_eV": -0.8}}, "states_at_the_fermi_level_per_eV_per_atom": 0.37, "mean_states_per_eV_per_atom_in_ranges_from_the_fermi_level": {"−1.5 to 0 eV": 0.83, "−0.3 to 0 eV": 0.33, "0 to 0.3 eV": 0.29, "0 to 1.5 eV": 0.21}, "shares_at_the_fermi_level_percent": {"Te 5p": 76, "Cr 3d": 14, "Ag 4d": 5, "Te 5s": 1, "the rest": 5}, "states_at_the_fermi_level_per_eV_per_atom_of_its_element": {"Ag 4d": 0.13, "Cr 3d": 0.18, "Te 5s": 0.004, "Te 5p": 0.49}}, "structure": {"origin_choice": 2, "cell": {"a": 11.422}, "sites": [["Ag", "8a", 0.125, 0.125, 0.125], ["Cr", "16d", 0.5, 0.5, 0.5], ["Te", "32e", 0.2618, 0.2618, 0.2618]], "relaxed_in": "r²SCAN+rVV10", "starting_structure": "a measured one from the Crystallography Open Database"}, "ground_state": {"method": "r²SCAN+rVV10", "program": "our DFT code", "energy_above_hull_meV_per_atom": 0, "magnetic_order": "ferromagnetic"}, "notes_on_the_results": {"notes": ["Within 1.5 eV of the Fermi level the density of states, per eV and atom and averaged over about 0.1 eV, is highest (2.01) at the lower end of that range. Within 1.5 eV of the Fermi level it is lowest (0.032) at +0.85 eV.", "The remaining notes are on the crystal's structure and ground state.", "Spin–orbit coupling takes the ground state's density of states at the Fermi level from 0.37 to 0.29 per eV per atom."]}, "run_times": {"this_property": ["Our DFT code, r²SCAN+rVV10 single point with density of states (14 atoms, 6×6×6 k-mesh, 10×10×10 k-mesh for the density of states, spin-polarised): 42 s on 16 vCPUs (AMD EPYC)."]}}